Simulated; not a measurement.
{"formula": "CoIr", "space_group": "Pmma", "property": "altermagnetism and spin splitting", "method": {"name": "r²SCAN", "program": "dft", "known_error": "Its classing of a given order agreed with a second analysis for all 137 antiferromagnets in our tests, so it is as sure as the calculated order and structure."}, "notes": ["The values leave out spin–orbit coupling.", "The remaining notes are on the crystal's structure and ground state.", "r²SCAN puts the magnetic metals Cr, Fe and Co too low in energy beside many of their compounds, so one that has been made can seem unstable, most of all where that element is among its competing phases.", "r²SCAN can give a metal moments that are too large, or that the real one lacks, and can choose the wrong order."], "caution": "The crystal's structure or ground state is in some doubt; see the notes after the results.", "values": {"is_altermagnet": false, "largest_spin_moment_within_a_sphere_μB": 2.0}, "structure": {"cell": {"a": 4.177, "b": 2.696, "c": 4.488}, "sites": [["Co", "2e", 0.25, 0, 0.1616], ["Ir", "2f", 0.25, 0.5, 0.6789]], "relaxed_in": "r²SCAN", "starting_structure": "a calculated one from the Open Quantum Materials Database"}, "ground_state": {"method": "r²SCAN", "program": "dft", "energy_above_hull_meV_per_atom": 39, "magnetic_order": "antiferromagnetic"}, "notes_on_the_results": {"notes": ["In the calculated order, spins are parallel out to 2.70 Å, and opposed in all of the Co–Co pairs at 3.69 Å and in none at 3.71 Å. The real crystal's pattern can be another.", "It isn't an altermagnet, since a translation takes one spin's atoms to the other's, which makes the two spins' bands the same at every k-point. None of the orders that were searched is one.", "The remaining notes are on the crystal's structure and ground state.", "Another structure of this formula, one from the Materials Project in space group P-6m2, lies 28 meV per atom below the crystal."]}}